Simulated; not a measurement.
{"formula": "KCuO2", "space_group": "Cmcm", "property": "electronic permittivity and Born charges", "method": {"name": "HSE06 perturbation theory, with the ions held, on the structure from r²SCAN", "program": "dft", "known_error": "In our tests of HSE06 on 19 crystals without moments, the electronic permittivity was typically 2% from the measured one, and at worst 35% too low."}, "notes": ["The indices and the reflectance, at normal incidence, hold well below the gap and above the vibrations, and the polarisability is by Clausius and Mossotti's relation. A single permittivity is a mean over directions, and the single index and the reflectance follow from the mean electronic permittivity. The principal indices are listed lowest first, and the birefringence is their spread.", "Tensors have x along a and y in the plane of a and b, and a Born tensor is that of the atom at its site's listed position, with a row for each direction of the field.", "The structure's stability wasn't tested in HSE06.", "The remaining notes are on the crystal's structure and ground state.", "In our tests on oxides and fluorides of Cu or Ag that is beyond divalent, the gap in r²SCAN was typically 45 to 65% narrower than HSE06's, which may itself be too wide."], "caution": "Some of these results are doubtful; see the notes after them.", "values": {"electronic_permittivity": 3.49, "refractive_index": 1.87, "principal_refractive_indices": [1.455, 1.672, 2.358], "birefringence": 0.903, "reflectance_below_the_gap": 0.092, "electronic_polarisability_Å3_per_formula_unit": 7.48, "electronic_permittivity_tensor": [[2.12, 0, 0], [0, 2.79, 0], [0, 0, 5.56]], "born_charges_e": [{"site": "K", "mean": 1.21, "tensor": [[1.17, 0, 0], [0, 1.44, 0], [0, 0, 1.01]]}, {"site": "Cu", "mean": 1.94, "tensor": [[0.39, 0, 0], [0, 0.87, 0], [0, 0, 4.57]]}, {"site": "O", "mean": -1.57, "tensor": [[-0.78, 0, 0], [0, -1.15, 0.01], [0, 0.03, -2.79]]}]}, "structure": {"cell": {"a": 4.419, "b": 11.592, "c": 5.393}, "sites": [["K", "4c", 0, 0.1981, 0.25], ["Cu", "4c", 0, 0.4977, 0.25], ["O", "8f", 0, 0.3949, -0.0044]], "relaxed_in": "r²SCAN", "starting_structure": "a measured one from the Crystallography Open Database"}, "ground_state": {"method": "r²SCAN", "program": "dft", "energy_above_hull_meV_per_atom": 0, "magnetic_order": "none"}, "notes_on_the_results": {"notes": ["Where the gap without exact exchange is narrow or closed, as it is here, HSE06's electronic permittivity can be far off.", "The remaining notes are on the crystal's structure and ground state.", "Learned potentials relaxed some other structures of this formula and put them higher, and DFT didn't calculate them, so one may still be lower."]}, "run_times": {"this_property": ["HSE06 single point (8 atoms, 36 k-points): 14 s on 16 vCPUs (AMD EPYC).", "HSE06 DFPT permittivity and Born charges with their ground state (8 atoms, 36 k-points, further k-points of its own for the field's response): 37 s on 16 vCPUs (AMD EPYC).", "Together these used 14 vCPU-minutes."]}}